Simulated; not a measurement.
{"formula": "Sb2Se3", "space_group": "Pnma", "property": "relaxed structure and ground state", "method": {"name": "r²SCAN0", "program": "dft", "in_general": "The crystal is relaxed with density functional theory in a plane-wave PAW code, using r²SCAN0, a hybrid of r²SCAN with a quarter of exact exchange, with spin. DFT starts from a learned potential's guess (PET-MAD or PET-OMat) where that lies near the starting structure, and from the starting structure too where the guess goes far. A few collinear magnetic orders are tried wherever a moment survives, and the relaxation keeps the starting symmetry unless such an order lowers it. All this is at 0 K, for perfectly ordered crystals, without zero-point energy, spin–orbit coupling, a Hubbard U or long-range dispersion forces. Here r²SCAN relaxes each crystal first and searches its magnetic orders. r²SCAN0 then relaxes it again on a coarser k-mesh, and its energy is corrected to the usual mesh by the change that r²SCAN shows between the two. In HSE06, where we tested it, that leaves an error of about 2 meV per atom in an insulator, and up to 20 in a metal. Where both functionals give a crystal no moments and a gap of over 0.15 eV, and r²SCAN shows that the coarser mesh displaces its structure, that is corrected in the same way.", "caveats": ["Here k is in the reciprocal axes of the conventional cell. r²SCAN0 is meant for wide gaps. In our tests, those that it put under 5 eV were 0.8 eV too wide on average."]}, "values": {"volume_Å3_per_atom": 29.5, "density_g_per_cm3": 5.41, "formation_energy_eV_per_atom": -0.284, "band_gap_eV": 2.28, "least_direct_gap_eV": 2.39, "magnetic_order": "none"}, "structure": {"cell": {"a": 12.423, "b": 3.96, "c": 11.995}, "sites": [["Sb", "4c", 0.0425, 0.25, 0.1728], ["Sb", "4c", 0.3628, 0.25, 0.9638], ["Se", "4c", 0.0507, 0.25, 0.6217], ["Se", "4c", 0.2028, 0.25, 0.3124], ["Se", "4c", 0.3707, 0.25, 0.5585]], "relaxed_in": "r²SCAN0", "starting_structure": "a measured one from the Crystallography Open Database", "before_relaxation": {"space_group": "Pnma", "cell": {"a": 11.68, "b": 3.98, "c": 11.58}, "sites": [["Sb", "4c", 0.0305, 0.25, 0.172], ["Sb", "4c", 0.3522, 0.25, 0.9603], ["Se", "4c", 0.0534, 0.25, 0.6268], ["Se", "4c", 0.2132, 0.25, 0.3065], ["Se", "4c", 0.3698, 0.25, 0.5566]]}}, "measured": ["Measured at an unlisted temperature: a = 11.680 Å, b = 3.980 Å and c = 11.580 Å (Zeitschrift für anorganische und allgemeine Chemie 263, 280, 1953; COD 1537807). The relaxed volume is 9.6% larger. In the measured cell, the relaxed fractional coordinates put every atom within 0.14 Å of its measured place."], "notes_on_the_results": {"notes": ["Relaxed Sb₂Se₃: space group Pnma, 20 atoms in the primitive cell, 29.50 Å³ per atom, 5.41 g/cm³", "Neighbours: Sb1 has 5 Se (1 at 2.60, 2 at 2.64 and 2 at 3.37 Å) [SbSe₃ trigonal pyramid; 1 more Se at 3.50 Å]. Sb2 has 5 Se (1 at 2.55, 2 at 2.81 and 2 at 2.94 Å) [SbSe₅ square pyramid]. Se1 has 5 Sb (1 at 2.55, 2 at 2.94 and 2 at 3.37 Å). Se2 has 3 Sb (1 at 2.60 and 2 at 2.81 Å). Se3 has 2 Sb at 2.64 Å (97° apart). The shortest Sb–Sb distance is 3.96 Å.", "The strongest bonds, judged by their lengths, form chains, and the shortest contact between those is Sb–Se at 3.50 Å.", "Formation energy: −0.284 eV per atom, from rhombohedral Sb (space group R-3m) and trigonal Se (space group P3_121).", "Magnetism: no moments.", "r²SCAN had relaxed the crystal to 29.33 Å³ per atom.", "Band gap (r²SCAN0): 2.28 eV, indirect, from Γ to a point near k = (0, 0, 0.44). At their nearest, the two edges' k-points lie 0.23 Å⁻¹ apart. The least direct gap is 2.39 eV, at the zone-boundary point k = (0, 0, 0.5). On this structure r²SCAN's gap is 1.24 eV, from a point near k = (0.42, 0.08, 0) to a point near k = (0, 0, 0.44), and its least direct gap is 1.29 eV. Here k is in the reciprocal axes of the conventional cell. r²SCAN0 is meant for wide gaps. In our tests, those that it put under 5 eV were 0.8 eV too wide on average."]}, "run_times": {"this_calculation": ["r²SCAN single point, 3 runs (20 atoms): from 14 s (12 k-points) to 90 s (20 k-points, spin-polarised) on 4 vCPUs (Intel Xeon), summing to 2.1 min.", "r²SCAN single point, 2 runs (20 atoms, 96 k-points): 30 to 52 s each on 16 vCPUs.", "r²SCAN relaxation, 3 runs (20 atoms): from 33 s (84 k-points, 2 steps) to 6.1 min (96 k-points, 9 steps) on 16 vCPUs, summing to 9.8 min.", "r²SCAN relaxation (20 atoms, 12 k-points, 7 steps): 3.5 min on 4 vCPUs (Intel Xeon).", "r²SCAN0 relaxation (20 atoms, 12 k-points, 9 steps): 15 min on 32 vCPUs (Intel Xeon).", "r²SCAN0 single point (20 atoms, 12 k-points): 95 s on 32 vCPUs (AMD EPYC).", "r²SCAN single point with band energies, 3 runs (20 atoms, 20 k-points): from 22 s (bands at 43 k-points) to 29 s (bands at 31 k-points) on 16 vCPUs (AMD EPYC), summing to 76 s.", "r²SCAN single point with band energies (20 atoms, 20 k-points, bands at 4 k-points): 36 s on 4 vCPUs (AMD EPYC).", "r²SCAN0 single point with band energies (20 atoms, 32 k-points, bands at 3 k-points): 2.8 min on 32 vCPUs (AMD EPYC).", "Together these used 14 vCPU-hours."]}}